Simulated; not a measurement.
{"formula": "Ca3Ti2O7", "space_group": "Imm2", "property": "second-order optical susceptibility", "method": {"name": "r²SCAN perturbation theory to third order, for the electrons at low frequency with the ions held", "program": "The DFT code, with our own scripts for the figures over directions", "known_error": "In our tests on 17 crystals with gaps over 1.5 eV in r²SCAN, a main entry was typically 15% from the one measured with infrared light and at worst 3 times it, in NaNO₂, and small entries were far rougher."}, "notes": ["The response has local fields but no excitons, and keeps r²SCAN's own gap, which is about 2.6 eV on its k-mesh, though a mesh can miss the band edges.", "d is half of χ⁽²⁾, in Voigt's notation with x, y and z along a, b and c. Symmetry, and Kleinman's at low frequency, gives the entries that aren't listed, and all change sign in the inverted crystal.", "A powder's d is Kurtz and Perry's root mean square over orientations, which ignores phase matching. The largest d is a size, without its sign.", "Miller's ratio is the powder's d over the cube of the mean linear susceptibility.", "The remaining notes are on the crystal's structure and ground state.", "The gap in r²SCAN is typically 20 to 30% too narrow, by our tests."], "values": {"powder_d_pm_per_V": 4.54, "largest_d_with_pump_and_harmonic_polarised_alike_pm_per_V": 5.89, "light_polarised_for_that_d": "at θ = 45° from z and φ = 90° from x", "d_pm_per_V": {"d32": 4.16, "d33": 4.15, "d31": 3.32}, "refractive_indices_for_light_polarised": {"along a": 2.212, "along b": 2.192, "along c": 2.175}, "miller_ratio_pm_per_V": 0.082}, "measured": ["Measured on Ca3Ti2O7 (Cmc21): refractive index 2.22 (at 589 nm, in the basal plane).", "Measured on Ca3Ti2O7 (Cmc21): refractive index 2.16 (at 589 nm, along c)."], "structure": {"cell": {"a": 3.84, "b": 19.425, "c": 3.882}, "sites": [["Ca", "2a", 0, 0, 0], ["Ca", "4d", 0, 0.1851, 0.0416], ["Ti", "4d", 0, 0.3991, 0.0499], ["O", "2b", 0, 0.5, 0.0966], ["O", "4d", 0, 0.0986, 0.5791], ["O", "4d", 0, 0.3004, 0.0902], ["O", "4d", 0, 0.4007, 0.5739]], "relaxed_in": "r²SCAN", "starting_structure": "a calculated one from the Alexandria database"}, "ground_state": {"method": "r²SCAN", "program": "dft", "energy_above_hull_meV_per_atom": 45, "magnetic_order": "none"}, "notes_on_the_results": {"notes": ["The remaining notes are on the crystal's structure and ground state.", "Another structure of this formula, one from the Materials Project in space group Cmc2_1, lies 35 meV per atom below the crystal."]}, "run_times": {"this_property": ["r²SCAN DFPT Raman tensors and χ⁽²⁾ with their ground state (12 atoms, 4×4×4 k-mesh, 8×8×8 k-mesh for the density and further k-points of its own for the field's response): 5.2 min on 16 vCPUs (Intel Xeon)."]}}